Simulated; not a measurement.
{"formula": "CaAu2Ge2", "space_group": "I4/mmm", "property": "relaxed structure and formation energy", "method": {"name": "r²SCAN", "program": "dft", "known_error": "On alloys and other crystals with few anions or none in our tests, it missed measured formation enthalpies by 0.05 eV per atom and volumes by 1.5% on average. Its competing phases and elements may have used one too. Put on one zero, their energies agreed within 0.13 meV per atom in nine of ten, but about one magnetic run in fifty ended in another state."}, "notes": ["A learned potential took the relaxation's first steps, and DFT finished it. No distortion of lower symmetry was looked for, except any that an order of spins or orbitals brings, so the crystal may be unstable against one.", "The values with spin–orbit coupling rest on a further run, with no atom moved. All the others leave it out.", "The hull is built from a list of measured and predicted phases of these elements, in the same method. Most of those were relaxed by a learned potential and then loosely by DFT, which in a few left the potential's cell as it was.", "In our tests the cohesive energies of 22 transition metals missed by 0.4 eV per atom on average, and a compound carries its elements' errors in proportion.", "The states at the Fermi level are averaged over about 0.1 eV.", "The formation energy is relative to fcc Ca, fcc Au and diamond Ge.", "Our list of phases has no other structure of this formula, so none was compared."], "structure": {"cell": {"a": 4.456, "c": 10.295}, "sites": [["Ca", "2a", 0, 0, 0], ["Au", "4d", 0, 0.5, 0.25], ["Ge", "4e", 0, 0, 0.3818]], "relaxed_in": "r²SCAN", "before_relaxation": {"source": "a measured one from the Crystallography Open Database", "space_group": "I4/mmm", "cell": {"a": 4.43, "c": 10.23}, "sites": [["Ca", "2a", 0, 0, 0], ["Au", "4d", 0, 0.5, 0.25], ["Ge", "4e", 0, 0, 0.379]]}}, "values": {"formation_energy_eV_per_atom": -0.457, "energy_above_hull_meV_per_atom": 40, "cohesive_energy_eV_per_atom": 3.79, "band_gap_eV": 0.0, "states_at_fermi_level_per_eV_per_atom": 0.28, "unenhanced_sommerfeld_coefficient_mJ_per_K2_per_mol_of_atoms": 0.65, "density_g_per_cm3": 9.41, "volume_Å3_per_atom": 20.44, "magnetic_order": "none", "formation_energy_with_spin_orbit_eV_per_atom": -0.466, "band_gap_with_spin_orbit_eV": 0.0, "states_at_fermi_level_with_spin_orbit_per_eV_per_atom": 0.28, "dimensions_of_bonding": 3, "is_polar": false, "nearest_neighbours_Å": {"Ge–Ge": 2.43, "Au–Ge": 2.61, "Ca–Ge": 3.38}, "neighbours": {"Ca": "8 Ge at 3.38 Å and 8 Au at 3.40 Å [2 more Ge at 3.93 Å]", "Au": "4 Ge at 2.61 Å, 4 Au at 3.15 Å and 4 Ca at 3.40 Å", "Ge": "1 Ge at 2.43 Å, 4 Au at 2.61 Å and 4 Ca at 3.38 Å [1 more Ca at 3.93 Å]"}, "lowest_mixture_of_other_formulas": [{"formula": "Ca3Au9Ge2", "space_group": "Pnnm", "share_of_atoms": 0.467, "formation_energy_eV_per_atom": -0.557, "structure_is_from": "the Materials Project"}, {"formula": "CaAuGe", "space_group": "Pnma", "share_of_atoms": 0.3, "formation_energy_eV_per_atom": -0.788, "structure_is_from": "the Materials Project"}, {"formula": "Ge", "share_of_atoms": 0.233}], "energy_above_that_mixture_meV_per_atom": 40}, "measured": ["Measured at an unlisted temperature: a = 4.430 Å and c = 10.230 Å (Zeitschrift für Naturforschung B 27, 864, 1972; COD 7209401). The relaxed volume is 1.8% larger. In the measured cell, the relaxed fractional coordinates put every atom within 0.03 Å of its measured place.", "Measured: density 9.58 g/cm³ (ThCr2Si2 type, X-ray density, X-ray diffraction).", "Measured: volume 20.08 Å³/atom (diffraction)."], "notes_on_the_results": {"notes": ["The relaxed crystal is itself among the listed phases, one from the Materials Project, and the Materials Project or the COD lists a sample in its space group.", "No lower state came from starting with parallel spins."]}, "run_times": {"relaxation_and_ground_state": ["r²SCAN single point, 5 runs (5 atoms): from 5 s (400 k-points, light settings) to 11 s (75 k-points, spin-polarised) on 4 vCPUs (Intel Xeon), summing to 40 s.", "r²SCAN relaxation (5 atoms, 400 k-points, 4 steps): 11 s on 4 vCPUs (Intel Xeon).", "r²SCAN single point with band energies (5 atoms, 512 k-points, bands at 199 k-points): 23 s on 4 vCPUs (Intel Xeon).", "r²SCAN single point with density of states (5 atoms, 243 k-points, 1,944-point k-mesh for the density of states): 22 s on 4 vCPUs (Intel Xeon).", "r²SCAN+SOC single point with density of states (5 atoms, 243 k-points, 1,944-point k-mesh for the density of states): 10 s on 16 vCPUs (AMD EPYC).", "Together these used 9.1 vCPU-minutes."]}}